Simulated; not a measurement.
{"formula": "URuSn", "space_group": "P-62m", "property": "relaxed structure and formation energy", "method": {"name": "r²SCAN", "program": "dft", "known_error": "On compounds of Pa to Cm in our tests, with or without rVV10, it missed over 50 measured formation enthalpies by 0.07 to 0.08 eV per atom and 147 volumes by 2.2% on average."}, "notes": ["A learned potential took the relaxation's first steps, and DFT finished it. No distortion of lower symmetry was looked for, except any that an order of spins or orbitals brings, so the crystal may be unstable against one.", "The values with spin–orbit coupling rest on a further run, with no atom moved and the spins started along c. All the others leave it out. With Pa to Cm we haven't tested the coupling's effect on the formation energy, which can differ much between functionals.", "The hull is built from a list of measured and predicted phases of these elements, in the same method. Most of those were relaxed by a learned potential and then loosely by DFT, which in a few left the potential's cell as it was.", "In our tests the cohesive energies of 22 transition metals missed by 0.4 eV per atom on average, and a compound carries its elements' errors in proportion.", "In our tests the cohesive energies of Th to Cm missed by up to 1 eV per atom.", "A label such as Ru1 counts that element's sites, in the structure's order.", "r²SCAN puts grey tin, the reference for Sn, about 0.1 eV per atom too far below white tin, the metal (against the real difference in Mehl et al., arXiv:2010.07168). So a metal's formation energy can be about 0.1 eV too high for each Sn atom, as our fit to measured intermetallics also finds, with a wide scatter. That changes its energy above the hull only where elemental Sn is a competing phase.", "A partly filled 5f shell has several states in r²SCAN, and a calculation can end in one that is up to 0.1 eV per atom above the lowest, with another gap and another ranking of the magnetic orders. In our tests, r²SCAN's volumes for metals with moments on uranium ran from 4% too small to 7% too large.", "The moments on uranium are the spins alone, without the orbital moment, which opposes the spin and is usually as large or larger. The real moments on uranium, and their order, may be quite different, and in many such metals they vanish.", "Uranium has no stable isotope, so this crystal is radioactive.", "r²SCAN can give a metal moments that are too large, or that the real one lacks, and can choose the wrong order."], "caution": "Some of these results are doubtful; see the notes after them.", "values": {"formation_energy_eV_per_atom": -0.408, "energy_above_hull_meV_per_atom": 0, "cohesive_energy_eV_per_atom": 5.41, "band_gap_eV": 0.0, "states_at_fermi_level_per_eV_per_atom": 0.55, "unenhanced_sommerfeld_coefficient_mJ_per_K2_per_mol_of_atoms": 1.31, "density_g_per_cm3": 12.15, "volume_Å3_per_atom": 20.85, "magnetic_order": "antiferromagnetic", "kind_of_order_is_decided_in_this_method": true, "net_moment_μB_per_formula_unit": 0.0, "formation_energy_with_spin_orbit_eV_per_atom": -0.434, "band_gap_with_spin_orbit_eV": 0.0, "states_at_fermi_level_with_spin_orbit_per_eV_per_atom": 0.61, "dimensions_of_bonding": 3, "is_polar": false, "nearest_neighbours_Å": {"Ru–Sn": 2.73, "U–Ru": 2.98}, "neighbours": {"U": "5 Ru (4 at 2.98 and 1 at 3.07 Å), 6 Sn (2 at 3.15 and 4 at 3.35 Å) and 4 U at 3.81 Å", "Ru1": "6 Sn at 2.73 Å and 3 U at 3.07 Å", "Ru2": "3 Sn at 2.80 Å and 6 U at 2.98 Å", "Sn": "4 Ru (2 at 2.73 and 2 at 2.80 Å), 6 U (2 at 3.15 and 4 at 3.35 Å) and 2 Sn at 3.19 Å"}, "lowest_mixture_of_other_formulas": [{"formula": "U2Ru2Sn", "space_group": "P4/mbm", "share_of_atoms": 0.37, "formation_energy_eV_per_atom": -0.366, "structure_is_from": "the Materials Project"}, {"formula": "USn2", "space_group": "Cmmm", "share_of_atoms": 0.333, "formation_energy_eV_per_atom": -0.304, "structure_is_by_analogy": true}, {"formula": "U2Ru5Sn", "space_group": "Pbam", "share_of_atoms": 0.296, "formation_energy_eV_per_atom": -0.361, "structure_is_from": "Alexandria"}], "energy_above_that_mixture_meV_per_atom": -64}, "measured": ["The measured magnetic order is ferromagnetic (quoted by Tran et al., Physical Review B, 2003).", "The measured direction of the moments is along c, by Mössbauer spectroscopy (from a paper on the web site osti.gov).", "A real order can be non-collinear, or repeat over a longer distance than any of the few arrangements that are calculated.", "Measured: Sommerfeld coefficient 16.7 mJ/(K²·mol of atoms) (ZrNiAl type, low-temperature C/T, lowest T or extrapolated to 0 K).", "Measured: band gap 0 eV (ZrNiAl type, a metal, no gap)."], "structure": {"cell": {"a": 7.34, "c": 4.022}, "sites": [["U", "3f", 0.4183, 0, 0], ["Ru", "1a", 0, 0, 0], ["Ru", "2d", "1/3", "2/3", 0.5], ["Sn", "3g", 0.7489, 0, 0.5]], "relaxed_in": "r²SCAN", "before_relaxation": {"source": "a calculated one from the Materials Project", "space_group": "P-62m", "cell": {"a": 7.318, "c": 4.054}, "sites": [["U", "3f", 0.4225, 0, 0], ["Ru", "1a", 0, 0, 0], ["Ru", "2d", "1/3", "2/3", 0.5], ["Sn", "3g", 0.7508, 0, 0.5]]}}, "notes_on_the_results": {"notes": ["The states at the Fermi level are averaged over about 0.1 eV. Its bands overlap so little that this average may be what gives it most of them, so they and the Sommerfeld coefficient are only rough.", "The formation energy is relative to α-U, hcp Ru and grey Sn.", "Learned potentials relaxed some other structures of this formula and put them higher, and DFT didn't calculate them. The nearest is in space group Pnma, and is estimated to lie about 105 meV per atom higher.", "The relaxed crystal is itself among the listed phases, one from the Materials Project, and the Materials Project or the COD lists a sample in its space group.", "In its magnetic order, a distortion strains the crystal by up to 0.8% and shifts atoms by up to 0.04 Å, which is averaged out in the structure that is given.", "Any gap is under 0.05 eV, as the valence and conduction bands touch or nearly do. DFT can miss strong correlation in the 5f bands of uranium, so the real states at the Fermi level may be quite different."]}, "run_times": {"relaxation_and_ground_state": ["r²SCAN single point, 10 runs: from 27 s (9 atoms, 225 k-points, light settings) to 3.1 min (9 atoms, 588 k-points, spin-polarised) on 4 vCPUs (AMD EPYC), summing to 18 min.", "r²SCAN single point, 7 runs (18 atoms, spin-polarised): from 68 s (5×5×5 k-mesh, light settings) to 3.8 min (180 k-points, light settings) on 16 vCPUs (AMD EPYC), summing to 16 min.", "r²SCAN relaxation, 2 runs (spin-polarised): 2.2 min (9 atoms, 250 k-points, 5 steps) and 8.0 min (18 atoms, 5×5×5 k-mesh, 8 steps) on 16 vCPUs (AMD EPYC).", "r²SCAN single point with band energies (18 atoms, 245 k-points, bands at 102 k-points, spin-polarised): 3.9 min on 16 vCPUs (AMD EPYC).", "r²SCAN single point with density of states (18 atoms, 48 k-points, 384-point k-mesh for the density of states, spin-polarised): 82 s on 16 vCPUs (AMD EPYC).", "r²SCAN+SOC single point with density of states (18 atoms, 48 k-points, 384-point k-mesh for the density of states): 13 min on 16 vCPUs (AMD EPYC).", "Together these used 13 vCPU-hours."]}}